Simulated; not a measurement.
{"material": "amorphous SiO₂/largely crystalline HfO₂ with an oxide layer of 75% Mo and 25% P", "family": "dipole layers between amorphous silica and largely crystalline hafnia", "design": {"dopant": "Mo", "codopant": "P", "share": 25}, "added_cations_1e14_per_cm2": {"Mo": 5.44, "P": 1.81}, "method": "Learned potentials made this structure. NEP89 quenched the two films, and PET-MAD relaxed them, and then, with every mass set to 25 u, melted the middle of the stack at 5000 K, held it at 3200 K for 4.5 ps, cooled it to 1400 K in 9 ps and then to 100 K, and relaxed it. r²SCAN at 500 eV (PAW, Γ point, dipole correction) then relaxed it for up to 12 steps, towards 0.12 eV/Å. Atoms tagged 0 stayed where the potentials put them, and those tagged 2 moved as one body. The undoped stacks' and crystalline oxides' values were calculated beforehand in the DFT code, with the same PAW files. A threshold shift is the vacuum step of a blank, which is the same stack with a layer of HfO₂, less this stack's. In trials with P alone, no chain of bonds joined the silica to the hafnia in 3 of 16 cells. The shift of such a cell is that of two separate faces with the oxide between them, and not of a bonded gate stack.", "check_against_measurements": "This method missed its check: for six elements, differences between mean shifts were 0.32 V off, where 0.25 was allowed and predicting no change gives 0.44. That supports a large change's direction, and not its size. The other quantities are unchecked. No measured shift was compared for Mo. No measured shift was compared for P.", "limits": "There is no silicon channel, gate metal or fixed charge, and the layer was put at the interface by hand. The potentials have no explicit long-range electrostatics. PET-MAD's energies favour large dipoles more than r²SCAN's do, so it probably exaggerates differences between layers. The slab's free faces can set its gap. The melt's height is fixed by an assumed volume for each oxide, which the added thickness mostly repeats.", "note": "This is one small glass. Its step scatters from glass to glass by 0.6 to 1.2 V, depending on the layer, so only the mean of many is a prediction. A state's shares are as the DFT code divides it among the atoms, and another division would give other shares.", "zero_of_the_shifts": "The blank only adds HfO₂ to HfO₂, which should shift nothing, yet its vacuum step lies 0.26 ± 0.05 V from that of the stack with no layer, for an unknown cause. So the zero of these shifts is unsure by about that much, and those from the blank were mostly more negative than the measured ones. This layer's mean shift is negative from the blank and positive from the stack with no layer, so the calculation doesn't show which way it moves a threshold.", "r2SCAN": {"vacuum_step_hafnia_less_silica_eV": -1.179, "slab_gap_eV": 2.166, "highest_filled_state_shares": {"O": 0.95, "Si": 0.0, "Hf": 0.05, "Mo": 0.0, "P": 0.0}, "lowest_empty_state_shares": {"O": 0.38, "Si": 0.0, "Hf": 0.0, "Mo": 0.6, "P": 0.0}, "threshold_shift_V": -0.282, "largest_force_left_eV_per_angstrom": 0.115, "dopants": {"Mo": {"effective_coordination_number": 3.68, "oxygen_bond_angstrom": 1.771, "share_of_its_oxygens_on_Si": 0.09, "share_of_its_oxygens_on_Hf": 0.09}, "P": {"effective_coordination_number": 3.95, "oxygen_bond_angstrom": 1.536, "share_of_its_oxygens_on_Si": 0.0, "share_of_its_oxygens_on_Hf": 0.5}}, "Si_O_Si_bridges": 47, "oxygens_on_one_Si": 2, "O_O_bonds": 0}, "structure_from_the_learned_potentials": {"cell_angstrom": [10.5, 10.5, 31.0], "elements": "O Si O O O O O O O O O O O Si Si Si O O Si Si O O O O Si Si O Si Si O Si O Si O O O O Si O Si Si O O O Si O O O O O Si O O O O O O O Si O Si O Si O O Si Si Si Si O O O Hf O O Hf Hf O O O O O O O O O O O O Hf O O O Hf O Hf O O O O O O Hf O Hf O O Hf Hf Hf O O Hf O O O Hf Hf O O O O Hf O Hf Hf O Hf O Hf O Hf O O Hf Hf O O O Hf O O O Hf O O O O O Mo O O Mo O O O Mo O O O O O Mo O Mo P O O O O Mo O P O O", "tags": "0110011100010000110011011111000110010011100000101001011000011110001100111112112222211121222111121121222111221121222211221121212211222112221112121111111111111111111111111111111", "positions_angstrom": [[9.02, 7.674, 6.188], [8.144, 7.998, 12.214], [3.238, 7.548, 10.876], [6.569, 7.898, 8.798], [5.704, 0.952, 7.84], [3.392, 8.798, 13.238], [7.11, 6.788, 12.582], [2.682, 1.626, 9.908], [7.184, 9.766, 6.251], [5.627, 4.313, 5.622], [6.888, 3.154, 7.507], [9.604, 2.841, 12.463], [9.786, 10.264, 6.148], [10.114, 6.482, 6.527], [3.222, 9.884, 6.469], [6.782, 3.162, 5.879], [9.637, 7.695, 12.782], [1.799, 6.883, 12.992], [4.653, 4.762, 6.888], [9.652, 3.538, 6.163], [5.631, 6.128, 10.472], [0.682, 7.2, 10.65], [3.261, 10.345, 8.021], [5.835, 2.768, 9.882], [5.862, 5.877, 12.049], [1.982, 7.844, 9.885], [1.809, 9.474, 9.868], [0.381, 6.806, 12.206], [9.175, 4.836, 8.785], [6.327, 1.685, 5.388], [5.993, 0.391, 6.316], [7.046, 10.213, 10.158], [3.801, 10.318, 12.933], [0.166, 2.249, 6.022], [3.303, 5.57, 6.464], [10.455, 5.245, 12.353], [5.41, 5.811, 7.854], [2.508, 6.942, 6.881], [2.562, 0.699, 12.309], [5.716, 2.852, 11.5], [7.678, 8.888, 9.446], [2.224, 7.022, 8.473], [3.272, 8.268, 6.388], [9.987, 6.098, 8.119], [8.67, 9.215, 6.679], [1.891, 0.118, 5.847], [8.374, 8.017, 10.61], [4.352, 3.371, 7.725], [6.674, 1.621, 12.05], [10.084, 5.055, 5.716], [0.534, 0.724, 6.551], [9.86, 4.184, 10.111], [1.067, 7.062, 6.169], [4.983, 2.706, 15.721], [6.183, 4.269, 12.145], [8.748, 9.251, 8.301], [8.274, 3.358, 5.307], [9.363, 3.619, 7.746], [5.638, 2.512, 8.313], [4.133, 2.722, 11.839], [6.591, 0.009, 11.699], [4.498, 6.349, 12.807], [0.035, 3.87, 11.526], [4.597, 10.316, 5.748], [0.81, 0.624, 8.18], [6.348, 6.304, 9.054], [2.697, 2.083, 11.472], [3.269, 7.371, 12.492], [2.168, 0.381, 9.07], [7.698, 5.417, 9.049], [5.014, 10.191, 11.85], [1.493, 3.178, 11.543], [0.35, 7.62, 20.412], [0.193, 8.913, 22.002], [7.401, 8.892, 21.861], [2.007, 0.806, 25.26], [2.034, 10.348, 21.514], [6.927, 1.916, 17.968], [3.756, 7.204, 25.692], [3.756, 10.011, 25.633], [7.255, 10.013, 25.64], [7.258, 1.955, 25.691], [3.757, 4.762, 25.638], [8.961, 1.287, 20.069], [2.865, 5.314, 15.552], [3.75, 6.176, 21.791], [8.997, 4.808, 23.684], [0.284, 6.2, 21.872], [9.006, 7.53, 23.877], [9.006, 0.808, 25.263], [5.505, 10.056, 23.679], [7.97, 4.252, 14.315], [4.416, 1.771, 18.413], [5.555, 10.214, 21.596], [0.25, 0.966, 21.822], [2.007, 6.056, 25.265], [7.665, 8.329, 18.406], [7.178, 6.131, 21.786], [8.996, 10.057, 23.678], [10.319, 2.181, 18.032], [7.255, 4.764, 25.646], [5.506, 4.808, 23.683], [5.508, 0.807, 25.264], [5.587, 10.26, 17.461], [5.446, 4.982, 21.54], [2.005, 8.951, 20.107], [3.757, 1.952, 25.69], [0.258, 3.393, 24.164], [0.221, 2.426, 20.325], [2.001, 5.061, 21.55], [2.004, 4.804, 23.682], [1.974, 6.467, 20.003], [3.759, 8.642, 24.162], [2.008, 2.278, 23.873], [5.507, 7.529, 23.879], [2.004, 10.053, 23.677], [3.713, 7.642, 20.316], [8.995, 5.149, 21.572], [0.255, 10.012, 25.63], [0.258, 7.204, 25.69], [3.734, 8.939, 22.036], [0.25, 3.663, 21.988], [0.257, 8.641, 24.16], [1.895, 1.249, 19.992], [7.257, 3.398, 24.167], [9.022, 10.379, 21.586], [7.258, 7.206, 25.693], [3.758, 3.393, 24.164], [2.472, 2.857, 16.973], [7.324, 2.457, 20.513], [0.259, 1.953, 25.689], [9.006, 6.058, 25.268], [5.509, 2.28, 23.878], [7.269, 3.687, 22.087], [7.055, 7.503, 20.266], [5.508, 6.057, 25.268], [9.007, 2.281, 23.876], [0.256, 4.762, 25.636], [6.142, 0.718, 19.8], [3.555, 2.494, 20.178], [3.674, 3.643, 21.977], [2.007, 7.527, 23.875], [3.112, 0.185, 16.563], [7.256, 8.647, 24.164], [4.27, 0.562, 14.274], [8.928, 3.768, 20.097], [0.013, 6.718, 15.229], [5.03, 8.405, 15.633], [8.944, 1.721, 15.369], [8.779, 2.049, 17.247], [0.047, 9.453, 15.062], [2.49, 2.621, 14.433], [9.239, 3.183, 14.242], [5.45, 8.807, 20.21], [8.477, 3.691, 17.038], [3.955, 8.061, 18.235], [0.529, 8.134, 15.995], [3.905, 0.935, 21.458], [10.131, 8.275, 17.731], [9.48, 9.306, 19.773], [2.334, 8.15, 16.149], [8.791, 10.423, 17.533], [1.683, 4.326, 16.235], [7.252, 0.978, 21.949], [3.961, 9.029, 16.759], [8.937, 9.139, 18.307], [9.018, 6.699, 20.14], [1.944, 3.736, 20.002], [5.508, 3.43, 20.184], [7.506, 9.475, 12.606], [3.552, 1.828, 15.551], [0.971, 5.212, 17.498], [5.707, 0.975, 18.329], [0.146, 3.91, 15.012], [5.451, 6.306, 19.932]]}, "structure_after_r2SCAN": {"cell_angstrom": [10.5, 10.5, 31.0], "elements": "O Si O O O O O O O O O O O Si Si Si O O Si Si O O O O Si Si O Si Si O Si O Si O O O O Si O Si Si O O O Si O O O O O Si O O O O O O O Si O Si O Si O O Si Si Si Si O O O Hf O O Hf Hf O O O O O O O O O O O O Hf O O O Hf O Hf O O O O O O Hf O Hf O O Hf Hf Hf O O Hf O O O Hf Hf O O O O Hf O Hf Hf O Hf O Hf O Hf O O Hf Hf O O O Hf O O O Hf O O O O O Mo O O Mo O O O Mo O O O O O Mo O Mo P O O O O Mo O P O O", "tags": "0110011100010000110011011111000110010011100000101001011000011110001100111112112222211121222111121121222111221121222211221121212211222112221112121111111111111111111111111111111", "positions_angstrom": [[9.02, 7.674, 6.188], [8.149, 8.012, 12.214], [3.244, 7.573, 10.883], [6.569, 7.898, 8.798], [5.704, 0.952, 7.84], [3.422, 8.822, 13.264], [7.13, 6.786, 12.572], [2.669, 1.621, 9.92], [7.184, 9.766, 6.251], [5.627, 4.313, 5.622], [6.888, 3.154, 7.507], [9.61, 2.9, 12.604], [9.786, 10.264, 6.148], [10.114, 6.482, 6.527], [3.222, 9.884, 6.469], [6.782, 3.162, 5.879], [9.644, 7.725, 12.797], [1.81, 6.92, 12.993], [4.653, 4.762, 6.888], [9.652, 3.538, 6.163], [5.635, 6.121, 10.473], [0.69, 7.214, 10.654], [3.261, 10.345, 8.021], [5.834, 2.786, 9.878], [5.871, 5.883, 12.052], [1.989, 7.85, 9.886], [1.81, 9.477, 9.865], [0.392, 6.84, 12.214], [9.175, 4.836, 8.785], [6.327, 1.685, 5.388], [5.993, 0.391, 6.316], [7.041, 10.216, 10.145], [3.82, 10.342, 12.936], [0.166, 2.249, 6.022], [3.303, 5.57, 6.464], [10.472, 5.278, 12.364], [5.41, 5.811, 7.854], [2.508, 6.942, 6.881], [2.565, 0.727, 12.346], [5.706, 2.865, 11.496], [7.677, 8.889, 9.446], [2.224, 7.022, 8.473], [3.272, 8.268, 6.388], [9.987, 6.098, 8.119], [8.67, 9.215, 6.679], [1.891, 0.118, 5.847], [8.381, 8.025, 10.611], [4.352, 3.371, 7.725], [6.65, 1.624, 12.036], [10.084, 5.055, 5.716], [0.534, 0.724, 6.551], [9.815, 4.18, 10.148], [1.067, 7.062, 6.169], [5.226, 2.663, 15.796], [6.18, 4.272, 12.165], [8.748, 9.251, 8.301], [8.274, 3.358, 5.307], [9.363, 3.619, 7.746], [5.638, 2.512, 8.313], [4.116, 2.753, 11.813], [6.577, 0.016, 11.679], [4.514, 6.377, 12.807], [-0.003, 3.881, 11.575], [4.597, 10.316, 5.748], [0.81, 0.624, 8.18], [6.348, 6.304, 9.054], [2.68, 2.098, 11.479], [3.284, 7.4, 12.501], [2.168, 0.381, 9.07], [7.698, 5.417, 9.049], [4.995, 10.206, 11.814], [1.45, 3.162, 11.559], [0.476, 7.676, 20.739], [0.313, 8.983, 22.306], [7.539, 8.963, 22.142], [2.138, 0.875, 25.565], [2.17, 10.41, 21.82], [7.063, 1.971, 18.209], [3.886, 7.274, 25.996], [3.886, 10.081, 25.937], [7.385, 10.082, 25.945], [7.388, 2.024, 25.995], [3.887, 4.831, 25.942], [9.095, 1.345, 20.378], [3.12, 5.464, 15.599], [3.877, 6.246, 22.095], [9.127, 4.878, 23.989], [0.414, 6.263, 22.188], [9.136, 7.599, 24.181], [9.136, 0.877, 25.567], [5.635, 10.126, 23.984], [8.146, 4.346, 14.554], [4.55, 1.866, 18.695], [5.693, 10.288, 21.894], [0.384, 1.03, 22.124], [2.137, 6.126, 25.569], [7.766, 8.432, 18.726], [7.3, 6.205, 22.095], [9.126, 10.126, 23.983], [10.456, 2.2, 18.293], [7.385, 4.833, 25.95], [5.636, 4.877, 23.988], [5.638, 0.876, 25.569], [5.681, 10.346, 17.744], [5.574, 5.05, 21.842], [2.128, 9.013, 20.421], [3.887, 2.022, 25.995], [0.388, 3.462, 24.469], [0.355, 2.48, 20.637], [2.13, 5.12, 21.852], [2.134, 4.873, 23.987], [2.096, 6.524, 20.304], [3.889, 8.711, 24.466], [2.138, 2.347, 24.178], [5.637, 7.598, 24.184], [2.134, 10.122, 23.982], [3.836, 7.707, 20.622], [9.122, 5.213, 21.879], [0.385, 10.081, 25.935], [0.388, 7.274, 25.995], [3.857, 9.007, 22.336], [0.384, 3.728, 22.286], [0.388, 8.71, 24.465], [2.033, 1.306, 20.296], [7.387, 3.467, 24.472], [9.158, 10.44, 21.885], [7.388, 7.275, 25.998], [3.888, 3.462, 24.469], [2.723, 2.976, 16.992], [7.464, 2.524, 20.808], [0.389, 2.022, 25.994], [9.136, 6.128, 25.572], [5.639, 2.349, 24.183], [7.411, 3.755, 22.382], [7.176, 7.565, 20.568], [5.638, 6.127, 25.573], [9.137, 2.35, 24.181], [0.386, 4.832, 25.94], [6.275, 0.781, 20.073], [3.69, 2.558, 20.478], [3.802, 3.708, 22.274], [2.137, 7.596, 24.18], [3.296, 0.336, 16.664], [7.386, 8.716, 24.469], [4.338, 0.603, 14.252], [9.068, 3.832, 20.398], [0.192, 6.821, 15.35], [5.085, 8.5, 15.886], [9.105, 1.83, 15.572], [8.935, 2.1, 17.479], [0.112, 9.539, 15.297], [2.728, 2.796, 14.478], [9.397, 3.26, 14.414], [5.57, 8.869, 20.518], [8.628, 3.746, 17.348], [4.052, 8.212, 18.523], [0.611, 8.215, 16.212], [4.047, 0.998, 21.749], [10.169, 8.305, 17.917], [9.654, 9.368, 20.023], [2.402, 8.33, 16.463], [8.914, 10.495, 17.809], [1.947, 4.435, 16.237], [7.378, 1.046, 22.243], [4.075, 9.166, 17.036], [9.056, 9.206, 18.579], [9.145, 6.761, 20.449], [2.079, 3.794, 20.294], [5.645, 3.493, 20.496], [7.484, 9.48, 12.594], [3.748, 1.891, 15.56], [1.223, 5.293, 17.512], [5.838, 1.068, 18.608], [0.352, 4.005, 15.06], [5.576, 6.37, 20.234]]}, "run_times": ["melt and quench of 2 cells with the learned potential PET-MAD, 64 runs (175 atoms): 2,249 to 5,786 s each on 4 vCPUs (AMD EPYC, Intel Xeon).", "r²SCAN relaxation, 127 runs (175 atoms): 171 to 1,363 s each on 16 vCPUs (AMD EPYC, Intel Xeon).", "HSE06 single point, 3 runs (175 atoms): 626 to 751 s each on 16 vCPUs (AMD EPYC).", "r²SCAN relaxation (175 atoms): 1,046 s on 16 vCPUs (Intel Xeon)."]}